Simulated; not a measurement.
{"material": "amorphous Be₀.₈Al₀.₂O₁.₁ on 4H-SiC", "family": "amorphous insulators on GaN and silicon carbide", "design": {"channel": "4H-SiC", "host": "Be", "guest": "Al", "share": 0.2, "nitrogen": 0}, "what": "one periodic stack of amorphous Be₀.₈Al₀.₂O₁.₁ and 4H-SiC(0001), with two interfaces", "formula": "Al12Be48C120H24O78Si120", "method": "Quenched from the melt with the learned potential PET-MAD, and partly relaxed in r²SCAN with the channel's inner planes held. The barriers use this stack's line-up, HSE06 edges for the channel, and dielectric-dependent PBE0 edges for the vibrating glass. The channel is two mirrored halves, whose backs are capped with hydrogen and face each other across a gap.", "check_against_measurements": {"summary": "Barriers for holes were compared with 18 photoemission values from three groups, mostly of simple oxides on GaN. A change of insulator within one group's values was 0.63 eV off, against 1.03 eV for predicting no change, but among the metal oxides alone it was hardly better than predicting no change. Barriers for electrons failed the same check (1.6 eV off, no better than no change), and oxynitrides, the interface's own dipole and the other properties are unchecked.", "properties": {"barrier for holes": {"bar": "missed, with an error in a change of 0.63 eV, where 0.5 was allowed and predicting no change gives 1.03", "least_change_taken_as_resolved": "0.65 eV"}}, "failed": {"barrier for electrons": "an error in a change of 1.63 eV, against a bar of 0.50 and 1.60 for predicting no change"}}, "known_limit": "Against 12 measured cases on GaN and SiC, ten of this method's conduction edges were within about 0.8 eV, as often high as low. MgO's was about 3 eV too low, and that of an oxide of Al and Ti 1.5 eV too high. So a change in the barrier for electrons between insulators was no better than predicting none.", "caveats": ["By our own rule, a cell is partly crystallised if its cations' strongest Bragg peak is over half a perfect crystal's. Glassy ones have 0.15 to 0.4 of it, and some lie between.", "The hybrid's gaps of these glasses can miss those of real films by about 2 eV either way. Silica's is 9.9 eV against a measured 8.9 (Afanas'ev and Stesmans, 2000), and MgO's barriers on GaN are 2.3 eV for holes and 0.1 for electrons, against a measured 1.2 and 2.8 (Supardan and colleagues, 2019)."], "quench_ps": 14.7, "partly_crystallised": false, "strongest_bragg_peak_of_the_cations": 0.2, "barriers_ev": {"electrons": 2.42, "holes": 2.443}, "r2scan_gap_at_one_k_point_ev": 1.49, "largest_force_left_ev_angstrom": 0.059, "structure_from_learned_potential": {"lattice_angstrom": [[9.228, 5.328, 0.0], [-9.228, 5.328, 0.0], [0.0, 0.0, 43.786]], "sites_fractional": [["Si", 0.0019, 0.5069, 0.6243], ["Si", 0.172, 0.8345, 0.6259], ["Si", 0.0072, 0.0031, 0.6244], ["Si", 0.1701, 0.3382, 0.6268], ["Si", 0.3275, 0.6636, 0.6262], ["Si", 0.3353, 0.1725, 0.626], ["Si", 0.5036, 0.4999, 0.6258], ["Si", 0.6705, 0.8298, 0.6244], ["Si", 0.5045, 0.0053, 0.627], ["Si", 0.6771, 0.3307, 0.6239], ["Si", 0.8319, 0.6638, 0.6254], ["Si", 0.8367, 0.1632, 0.6235], ["C", 0.1685, 0.6691, 0.6098], ["C", 0.3367, 0.0044, 0.6126], ["C", 0.1695, 0.1709, 0.6112], ["C", 0.3372, 0.5018, 0.6118], ["C", 0.5005, 0.8334, 0.614], ["C", 0.506, 0.3334, 0.6125], ["C", 0.6673, 0.6644, 0.6105], ["C", 0.8376, 0.9977, 0.6105], ["C", 0.6702, 0.1635, 0.6099], ["C", 0.8347, 0.5014, 0.61], ["C", 0.002, 0.8328, 0.6125], ["C", 0.0014, 0.3358, 0.6123], ["Si", 0.167, 0.6671, 0.5677], ["Si", 0.334, 0.0008, 0.5688], ["Si", 0.1672, 0.1676, 0.5681], ["Si", 0.334, 0.5004, 0.5686], ["Si", 0.4996, 0.8332, 0.5691], ["Si", 0.5008, 0.3332, 0.5685], ["Si", 0.6664, 0.6659, 0.5678], ["Si", 0.8341, 0.9994, 0.5676], ["Si", 0.6669, 0.1659, 0.5675], ["Si", 0.8334, 0.5004, 0.5675], ["Si", 0.0002, 0.8329, 0.5686], ["Si", 0.0004, 0.3341, 0.5685], ["C", 0.1667, 0.5, 0.5541], ["C", 0.3333, 0.8333, 0.5541], ["C", 0.1667, 1.0, 0.5541], ["C", 0.3333, 0.3333, 0.5541], ["C", 0.5, 0.6667, 0.5541], ["C", 0.5, 0.1667, 0.5541], ["C", 0.6667, 0.5, 0.5541], ["C", 0.8333, 0.8333, 0.5541], ["C", 0.6667, 1.0, 0.5541], ["C", 0.8333, 0.3333, 0.5541], ["C", 0.0, 0.6667, 0.5541], ["C", 0.0, 0.1667, 0.5541], ["Si", 0.1667, 0.5, 0.5109], ["Si", 0.3333, 0.8333, 0.5109], ["Si", 0.1667, 1.0, 0.5109], ["Si", 0.3333, 0.3333, 0.5109], ["Si", 0.5, 0.6667, 0.5109], ["Si", 0.5, 0.1667, 0.5109], ["Si", 0.6667, 0.5, 0.5109], ["Si", 0.8333, 0.8333, 0.5109], ["Si", 0.6667, 1.0, 0.5109], ["Si", 0.8333, 0.3333, 0.5109], ["Si", 0.0, 0.6667, 0.5109], ["Si", 0.0, 0.1667, 0.5109], ["C", 0.1667, 0.6667, 0.4965], ["C", 0.3333, 0.0, 0.4965], ["C", 0.1667, 0.1667, 0.4965], ["C", 0.3333, 0.5, 0.4965], ["C", 0.5, 0.8333, 0.4965], ["C", 0.5, 0.3333, 0.4965], ["C", 0.6667, 0.6667, 0.4965], ["C", 0.8333, 0.0, 0.4965], ["C", 0.6667, 0.1667, 0.4965], ["C", 0.8333, 0.5, 0.4965], ["C", 0.0, 0.8333, 0.4965], ["C", 0.0, 0.3333, 0.4965], ["Si", 0.1667, 0.6667, 0.4533], ["Si", 0.3333, 0.0, 0.4533], ["Si", 0.1667, 0.1667, 0.4533], ["Si", 0.3333, 0.5, 0.4533], ["Si", 0.5, 0.8333, 0.4533], ["Si", 0.5, 0.3333, 0.4533], ["Si", 0.6667, 0.6667, 0.4533], ["Si", 0.8333, 0.0, 0.4533], ["Si", 0.6667, 0.1667, 0.4533], ["Si", 0.8333, 0.5, 0.4533], ["Si", 0.0, 0.8333, 0.4533], ["Si", 0.0, 0.3333, 0.4533], ["C", 1.0, 0.5, 0.4391], ["C", 0.1667, 0.8333, 0.4391], ["C", 0.0, 0.0, 0.4391], ["C", 0.1667, 0.3333, 0.4391], ["C", 0.3333, 0.6667, 0.4391], ["C", 0.3333, 0.1667, 0.4391], ["C", 0.5, 0.5, 0.4391], ["C", 0.6667, 0.8333, 0.4391], ["C", 0.5, 1.0, 0.4391], ["C", 0.6667, 0.3333, 0.4391], ["C", 0.8333, 0.6667, 0.4391], ["C", 0.8333, 0.1667, 0.4391], ["Si", 1.0, 0.5, 0.3958], ["Si", 0.1667, 0.8333, 0.3958], ["Si", 0.0, 0.0, 0.3958], ["Si", 0.1667, 0.3333, 0.3958], ["Si", 0.3333, 0.6667, 0.3958], ["Si", 0.3333, 0.1667, 0.3958], ["Si", 0.5, 0.5, 0.3958], ["Si", 0.6667, 0.8333, 0.3958], ["Si", 0.5, 1.0, 0.3958], ["Si", 0.6667, 0.3333, 0.3958], ["Si", 0.8333, 0.6667, 0.3958], ["Si", 0.8333, 0.1667, 0.3958], ["C", 0.1667, 0.6667, 0.3814], ["C", 0.3333, 0.0, 0.3814], ["C", 0.1667, 0.1667, 0.3814], ["C", 0.3333, 0.5, 0.3814], ["C", 0.5, 0.8333, 0.3814], ["C", 0.5, 0.3333, 0.3814], ["C", 0.6667, 0.6667, 0.3814], ["C", 0.8333, 0.0, 0.3814], ["C", 0.6667, 0.1667, 0.3814], ["C", 0.8333, 0.5, 0.3814], ["C", 0.0, 0.8333, 0.3814], ["C", 0.0, 0.3333, 0.3814], ["H", 0.1667, 0.6667, 0.357], ["H", 0.3333, 0.0, 0.357], ["H", 0.1667, 0.1667, 0.357], ["H", 0.3333, 0.5, 0.357], ["H", 0.5, 0.8333, 0.357], ["H", 0.5, 0.3333, 0.357], ["H", 0.6667, 0.6667, 0.357], ["H", 0.8333, 0.0, 0.357], ["H", 0.6667, 0.1667, 0.357], ["H", 0.8333, 0.5, 0.357], ["H", 0.0, 0.8333, 0.357], ["H", 0.0, 0.3333, 0.357], ["Si", 0.0031, 0.5044, 0.0009], ["Si", 0.1664, 0.8344, 0.001], ["Si", 0.9973, 0.0064, 0.9981], ["Si", 0.1707, 0.3372, 0.9996], ["Si", 0.332, 0.673, 0.9999], ["Si", 0.324, 0.1612, 0.9998], ["Si", 0.5002, 0.5073, 0.9978], ["Si", 0.6619, 0.8343, 0.9989], ["Si", 0.4968, 0.0077, 0.9997], ["Si", 0.672, 0.3363, 0.0008], ["Si", 0.8316, 0.6726, 0.9984], ["Si", 0.8326, 0.1661, 0.9986], ["C", 0.1657, 0.6686, 0.0152], ["C", 0.3307, 0.0013, 0.0155], ["C", 0.164, 0.1688, 0.0147], ["C", 0.3338, 0.5054, 0.0139], ["C", 0.498, 0.8394, 0.0137], ["C", 0.4983, 0.3339, 0.0112], ["C", 0.6653, 0.6692, 0.0141], ["C", 0.8305, 0.0, 0.0136], ["C", 0.6675, 0.1682, 0.0144], ["C", 0.8351, 0.5051, 0.0139], ["C", 0.0, 0.8389, 0.0128], ["C", 0.0002, 0.3348, 0.0132], ["Si", 0.1667, 0.6668, 0.058], ["Si", 0.3329, 0.0002, 0.0579], ["Si", 0.1659, 0.1666, 0.0575], ["Si", 0.3337, 0.5011, 0.0571], ["Si", 0.4998, 0.8345, 0.0571], ["Si", 0.4995, 0.3336, 0.0565], ["Si", 0.6663, 0.6671, 0.057], ["Si", 0.8329, 0.9997, 0.0569], ["Si", 0.6669, 0.1663, 0.0575], ["Si", 0.8336, 0.5011, 0.0574], ["Si", 0.9998, 0.8348, 0.0568], ["Si", 0.0, 0.3333, 0.057], ["C", 0.1667, 0.5, 0.0718], ["C", 0.3333, 0.8333, 0.0718], ["C", 0.1667, 1.0, 0.0718], ["C", 0.3333, 0.3333, 0.0718], ["C", 0.5, 0.6667, 0.0718], ["C", 0.5, 0.1667, 0.0718], ["C", 0.6667, 0.5, 0.0718], ["C", 0.8333, 0.8333, 0.0718], ["C", 0.6667, 1.0, 0.0718], ["C", 0.8333, 0.3333, 0.0718], ["C", 0.0, 0.6667, 0.0718], ["C", 0.0, 0.1667, 0.0718], ["Si", 0.1667, 0.5, 0.115], ["Si", 0.3333, 0.8333, 0.115], ["Si", 0.1667, 1.0, 0.115], ["Si", 0.3333, 0.3333, 0.115], ["Si", 0.5, 0.6667, 0.115], ["Si", 0.5, 0.1667, 0.115], ["Si", 0.6667, 0.5, 0.115], ["Si", 0.8333, 0.8333, 0.115], ["Si", 0.6667, 1.0, 0.115], ["Si", 0.8333, 0.3333, 0.115], ["Si", 0.0, 0.6667, 0.115], ["Si", 0.0, 0.1667, 0.115], ["C", 0.1667, 0.6667, 0.1294], ["C", 0.3333, 0.0, 0.1294], ["C", 0.1667, 0.1667, 0.1294], ["C", 0.3333, 0.5, 0.1294], ["C", 0.5, 0.8333, 0.1294], ["C", 0.5, 0.3333, 0.1294], ["C", 0.6667, 0.6667, 0.1294], ["C", 0.8333, 0.0, 0.1294], ["C", 0.6667, 0.1667, 0.1294], ["C", 0.8333, 0.5, 0.1294], ["C", 0.0, 0.8333, 0.1294], ["C", 0.0, 0.3333, 0.1294], ["Si", 0.1667, 0.6667, 0.1725], ["Si", 0.3333, 0.0, 0.1725], ["Si", 0.1667, 0.1667, 0.1725], ["Si", 0.3333, 0.5, 0.1725], ["Si", 0.5, 0.8333, 0.1725], ["Si", 0.5, 0.3333, 0.1725], ["Si", 0.6667, 0.6667, 0.1725], ["Si", 0.8333, 0.0, 0.1725], ["Si", 0.6667, 0.1667, 0.1725], ["Si", 0.8333, 0.5, 0.1725], ["Si", 0.0, 0.8333, 0.1725], ["Si", 0.0, 0.3333, 0.1725], ["C", 1.0, 0.5, 0.1868], ["C", 0.1667, 0.8333, 0.1868], ["C", 0.0, 0.0, 0.1868], ["C", 0.1667, 0.3333, 0.1868], ["C", 0.3333, 0.6667, 0.1868], ["C", 0.3333, 0.1667, 0.1868], ["C", 0.5, 0.5, 0.1868], ["C", 0.6667, 0.8333, 0.1868], ["C", 0.5, 1.0, 0.1868], ["C", 0.6667, 0.3333, 0.1868], ["C", 0.8333, 0.6667, 0.1868], ["C", 0.8333, 0.1667, 0.1868], ["Si", 1.0, 0.5, 0.23], ["Si", 0.1667, 0.8333, 0.23], ["Si", 0.0, 0.0, 0.23], ["Si", 0.1667, 0.3333, 0.23], ["Si", 0.3333, 0.6667, 0.23], ["Si", 0.3333, 0.1667, 0.23], ["Si", 0.5, 0.5, 0.23], ["Si", 0.6667, 0.8333, 0.23], ["Si", 0.5, 1.0, 0.23], ["Si", 0.6667, 0.3333, 0.23], ["Si", 0.8333, 0.6667, 0.23], ["Si", 0.8333, 0.1667, 0.23], ["C", 0.1667, 0.6667, 0.2444], ["C", 0.3333, 0.0, 0.2444], ["C", 0.1667, 0.1667, 0.2444], ["C", 0.3333, 0.5, 0.2444], ["C", 0.5, 0.8333, 0.2444], ["C", 0.5, 0.3333, 0.2444], ["C", 0.6667, 0.6667, 0.2444], ["C", 0.8333, 0.0, 0.2444], ["C", 0.6667, 0.1667, 0.2444], ["C", 0.8333, 0.5, 0.2444], ["C", 0.0, 0.8333, 0.2444], ["C", 0.0, 0.3333, 0.2444], ["H", 0.1667, 0.6667, 0.2689], ["H", 0.3333, 0.0, 0.2689], ["H", 0.1667, 0.1667, 0.2689], ["H", 0.3333, 0.5, 0.2689], ["H", 0.5, 0.8333, 0.2689], ["H", 0.5, 0.3333, 0.2689], ["H", 0.6667, 0.6667, 0.2689], ["H", 0.8333, 0.0, 0.2689], ["H", 0.6667, 0.1667, 0.2689], ["H", 0.8333, 0.5, 0.2689], ["H", 0.0, 0.8333, 0.2689], ["H", 0.0, 0.3333, 0.2689], ["O", 0.5567, 0.2208, 0.9138], ["Be", 0.2424, 0.8209, 0.8962], ["O", 0.691, 0.7318, 0.7751], ["Be", 0.5035, 0.0591, 0.7004], ["O", 0.3096, 0.7265, 0.7594], ["Al", 0.3904, 0.6542, 0.8859], ["O", 0.4874, 0.7799, 0.8091], ["Be", 0.8545, 0.2847, 0.7755], ["O", 0.5616, 0.7575, 0.9055], ["Be", 0.3005, 0.9841, 0.9489], ["O", 0.7845, 0.4767, 0.8094], ["Al", 0.3442, 0.3945, 0.8376], ["Be", 0.2162, 0.1797, 0.8841], ["O", 0.7158, 0.3234, 0.6607], ["Be", 0.1453, 0.6729, 0.6766], ["Be", 0.4339, 0.0897, 0.8985], ["Al", 0.9778, 0.6419, 0.8887], ["O", 0.0165, 0.5532, 0.7705], ["O", 0.998, 0.0353, 0.9601], ["Be", 0.6813, 0.9081, 0.8939], ["O", 0.1272, 0.6779, 0.9127], ["O", 0.2852, 0.123, 0.9627], ["Be", 0.255, 0.4047, 0.732], ["O", 0.1913, 0.0025, 0.7091], ["Be", 0.9177, 0.591, 0.791], ["Be", 0.6231, 0.9041, 0.829], ["O", 0.2167, 0.7606, 0.8099], ["Be", 0.022, 0.8928, 0.8817], ["Al", 0.4714, 0.3476, 0.6915], ["O", 0.956, 0.7524, 0.8001], ["O", 0.3309, 0.5358, 0.9168], ["O", 0.6266, 0.9421, 0.8623], ["Be", 0.3817, 0.6087, 0.8166], ["O", 0.6536, 0.677, 0.7142], ["O", 0.1572, 0.3157, 0.758], ["Be", 0.1268, 0.1101, 0.8056], ["O", 0.6449, 0.8285, 0.9619], ["O", 0.8221, 0.1326, 0.6613], ["O", 0.3532, 0.7957, 0.878], ["O", 0.0161, 0.5181, 0.9624], ["Be", 0.4803, 0.9369, 0.8667], ["O", 0.5131, 0.2488, 0.8101], ["Be", 0.6643, 0.6602, 0.6797], ["O", 0.3809, 0.9426, 0.7205], ["O", 0.7003, 0.8229, 0.6616], ["O", 0.8101, 0.9657, 0.7166], ["O", 0.1815, 0.8272, 0.6627], ["Be", 0.6297, 0.8442, 0.7831], ["Be", 0.1467, 0.3696, 0.7911], ["Al", 0.8287, 0.4957, 0.6824], ["Be", 0.6804, 0.8141, 0.7318], ["Be", 0.9564, 0.1093, 0.8848], ["Be", 0.6524, 0.3637, 0.7894], ["O", 0.7339, 0.9742, 0.8046], ["Al", 0.3794, 0.0937, 0.7911], ["O", 0.1306, 0.696, 0.7124], ["Be", 0.3693, 0.8226, 0.7955], ["O", 0.1857, 0.8285, 0.9637], ["Al", 0.4878, 0.6741, 0.9427], ["O", 0.4398, 0.9768, 0.7809], ["O", 0.6793, 0.1376, 0.7106], ["Be", 0.1643, 0.1641, 0.9485], ["O", 0.663, 0.4496, 0.7059], ["O", 0.211, 0.0261, 0.8114], ["O", 0.6709, 0.3664, 0.8636], ["O", 0.5184, 0.5042, 0.6636], ["Be", 0.6997, 0.164, 0.6748], ["Be", 0.2158, 0.8678, 0.7078], ["O", 0.4562, 0.0677, 0.8637], ["O", 0.3271, 0.6826, 0.962], ["O", 0.6961, 0.3268, 0.9632], ["Be", 0.2254, 0.6425, 0.7312], ["O", 0.8793, 0.4418, 0.7161], ["O", 0.8315, 0.0182, 0.9078], ["O", 0.8333, 0.161, 0.9612], ["Al", 0.8596, 0.4053, 0.9402], ["O", 0.2127, 0.2366, 0.9154], ["Be", 0.1735, 0.627, 0.7864], ["O", 0.8082, 0.64, 0.663], ["Be", 0.6922, 0.5701, 0.7334], ["O", 0.9455, 0.4981, 0.8618], ["Be", 0.703, 0.3469, 0.898], ["O", 0.0902, 0.8112, 0.8629], ["Be", 0.8491, 0.7442, 0.7748], ["Be", 0.4361, 0.8875, 0.7501], ["Al", 0.8433, 0.9876, 0.6789], ["Al", 0.1162, 0.8369, 0.8227], ["Be", 0.8609, 0.0471, 0.9433], ["Be", 0.2625, 0.3866, 0.9307], ["Be", 0.8035, 0.4513, 0.8429], ["O", 0.8308, 0.6786, 0.9621], ["Be", 0.7377, 0.0489, 0.7344], ["Be", 0.3409, 0.086, 0.7275], ["O", 0.0147, 0.0166, 0.6632], ["O", 0.1772, 0.3547, 0.6633], ["Be", 0.1658, 0.6771, 0.9477], ["O", 0.2274, 0.5267, 0.8001], ["O", 0.9989, 0.5378, 0.6612], ["O", 0.9809, 0.2499, 0.8663], ["O", 0.8541, 0.6461, 0.7476], ["Be", 0.0179, 0.1704, 0.7581], ["O", 0.1844, 0.3232, 0.9627], ["O", 0.8331, 0.3056, 0.9067], ["Be", 0.2355, 0.4967, 0.6812], ["O", 0.3508, 0.1669, 0.7581], ["Be", 0.0268, 0.2711, 0.8334], ["O", 0.3227, 0.1899, 0.6635], ["O", 0.2842, 0.6425, 0.6628], ["O", 0.8633, 0.1615, 0.756], ["O", 0.3551, 0.5518, 0.8529], ["Be", 0.5748, 0.1873, 0.9465], ["Be", 0.9596, 0.5794, 0.7391], ["O", 0.9994, 0.0619, 0.7835], ["O", 0.9487, 0.2742, 0.8039], ["Be", 0.1746, 0.0683, 0.6807], ["Be", 0.5787, 0.5672, 0.7847], ["O", 0.8162, 0.5167, 0.9155], ["O", 0.5334, 0.0389, 0.6637], ["O", 0.7152, 0.2928, 0.7661], ["O", 0.5811, 0.4497, 0.7628], ["O", 0.496, 0.5273, 0.9611], ["O", 0.4801, 0.0384, 0.9625], ["O", 0.5994, 0.8926, 0.7483], ["O", 0.1707, 0.2706, 0.8199], ["O", 0.3575, 0.2687, 0.8616], ["Be", 0.8349, 0.6654, 0.9286], ["Al", 0.6925, 0.3056, 0.7269], ["Be", 0.9276, 0.3531, 0.8783], ["Be", 0.8724, 0.0955, 0.7924], ["O", 0.4594, 0.5068, 0.808], ["Be", 0.4266, 0.3295, 0.7511], ["O", 0.3717, 0.3679, 0.7209], ["O", 0.2981, 0.9711, 0.913], ["O", 0.2353, 0.5182, 0.7151], ["Al", 0.5021, 0.2389, 0.85], ["O", 0.0622, 0.0508, 0.8743], ["O", 0.488, 0.1993, 0.7083], ["O", 0.9123, 0.766, 0.9012]]}, "structure_after_r2scan": {"lattice_angstrom": [[9.228, 5.328, 0.0], [-9.228, 5.328, 0.0], [0.0, 0.0, 43.786]], "sites_fractional": [["Si", 0.0008, 0.5049, 0.6248], ["Si", 0.1719, 0.8332, 0.6264], ["Si", 0.0067, 0.0019, 0.6248], ["Si", 0.1694, 0.3364, 0.6272], ["Si", 0.327, 0.6619, 0.6265], ["Si", 0.3347, 0.1708, 0.6263], ["Si", 0.5027, 0.4985, 0.6261], ["Si", 0.6696, 0.8283, 0.6249], ["Si", 0.5038, 0.0036, 0.6273], ["Si", 0.6759, 0.3293, 0.6245], ["Si", 0.8314, 0.6625, 0.626], ["Si", 0.8362, 0.1624, 0.6239], ["C", 0.1679, 0.6677, 0.6102], ["C", 0.3362, 0.003, 0.6128], ["C", 0.169, 0.1694, 0.6114], ["C", 0.3366, 0.5003, 0.612], ["C", 0.5001, 0.832, 0.6142], ["C", 0.5053, 0.3322, 0.6127], ["C", 0.6669, 0.6634, 0.6108], ["C", 0.837, 0.9968, 0.6108], ["C", 0.6695, 0.1625, 0.6102], ["C", 0.834, 0.5, 0.6103], ["C", 0.0017, 0.8316, 0.6129], ["C", 0.001, 0.3346, 0.6125], ["Si", 0.1668, 0.6669, 0.5679], ["Si", 0.3339, 0.0006, 0.569], ["Si", 0.1671, 0.1674, 0.5683], ["Si", 0.3339, 0.5002, 0.5687], ["Si", 0.4995, 0.8329, 0.5692], ["Si", 0.5009, 0.333, 0.5687], ["Si", 0.6664, 0.6657, 0.568], ["Si", 0.834, 0.9992, 0.5678], ["Si", 0.6668, 0.1658, 0.5678], ["Si", 0.8333, 0.5002, 0.5678], ["Si", 0.0001, 0.8326, 0.5688], ["Si", 0.0003, 0.3339, 0.5686], ["C", 0.1667, 0.5, 0.5541], ["C", 0.3333, 0.8333, 0.5541], ["C", 0.1667, 1.0, 0.5541], ["C", 0.3333, 0.3333, 0.5541], ["C", 0.5, 0.6667, 0.5541], ["C", 0.5, 0.1667, 0.5541], ["C", 0.6667, 0.5, 0.5541], ["C", 0.8333, 0.8333, 0.5541], ["C", 0.6667, 1.0, 0.5541], ["C", 0.8333, 0.3333, 0.5541], ["C", 0.0, 0.6667, 0.5541], ["C", 0.0, 0.1667, 0.5541], ["Si", 0.1667, 0.5, 0.5109], ["Si", 0.3333, 0.8333, 0.5109], ["Si", 0.1667, 1.0, 0.5109], ["Si", 0.3333, 0.3333, 0.5109], ["Si", 0.5, 0.6667, 0.5109], ["Si", 0.5, 0.1667, 0.5109], ["Si", 0.6667, 0.5, 0.5109], ["Si", 0.8333, 0.8333, 0.5109], ["Si", 0.6667, 1.0, 0.5109], ["Si", 0.8333, 0.3333, 0.5109], ["Si", 0.0, 0.6667, 0.5109], ["Si", 0.0, 0.1667, 0.5109], ["C", 0.1667, 0.6667, 0.4965], ["C", 0.3333, 0.0, 0.4965], ["C", 0.1667, 0.1667, 0.4965], ["C", 0.3333, 0.5, 0.4965], ["C", 0.5, 0.8333, 0.4965], ["C", 0.5, 0.3333, 0.4965], ["C", 0.6667, 0.6667, 0.4965], ["C", 0.8333, 0.0, 0.4965], ["C", 0.6667, 0.1667, 0.4965], ["C", 0.8333, 0.5, 0.4965], ["C", 0.0, 0.8333, 0.4965], ["C", 0.0, 0.3333, 0.4965], ["Si", 0.1667, 0.6667, 0.4533], ["Si", 0.3333, 0.0, 0.4533], ["Si", 0.1667, 0.1667, 0.4533], ["Si", 0.3333, 0.5, 0.4533], ["Si", 0.5, 0.8333, 0.4533], ["Si", 0.5, 0.3333, 0.4533], ["Si", 0.6667, 0.6667, 0.4533], ["Si", 0.8333, 0.0, 0.4533], ["Si", 0.6667, 0.1667, 0.4533], ["Si", 0.8333, 0.5, 0.4533], ["Si", 0.0, 0.8333, 0.4533], ["Si", 0.0, 0.3333, 0.4533], ["C", 1.0, 0.5, 0.4391], ["C", 0.1667, 0.8333, 0.4391], ["C", 0.0, 0.0, 0.4391], ["C", 0.1667, 0.3333, 0.4391], ["C", 0.3333, 0.6667, 0.4391], ["C", 0.3333, 0.1667, 0.4391], ["C", 0.5, 0.5, 0.4391], ["C", 0.6667, 0.8333, 0.4391], ["C", 0.5, 1.0, 0.4391], ["C", 0.6667, 0.3333, 0.4391], ["C", 0.8333, 0.6667, 0.4391], ["C", 0.8333, 0.1667, 0.4391], ["Si", 1.0, 0.5, 0.3958], ["Si", 0.1667, 0.8333, 0.3958], ["Si", 0.0, 0.0, 0.3958], ["Si", 0.1667, 0.3333, 0.3958], ["Si", 0.3333, 0.6667, 0.3958], ["Si", 0.3333, 0.1667, 0.3958], ["Si", 0.5, 0.5, 0.3958], ["Si", 0.6667, 0.8333, 0.3958], ["Si", 0.5, 1.0, 0.3958], ["Si", 0.6667, 0.3333, 0.3958], ["Si", 0.8333, 0.6667, 0.3958], ["Si", 0.8333, 0.1667, 0.3958], ["C", 0.1667, 0.6667, 0.3814], ["C", 0.3333, 0.0, 0.3814], ["C", 0.1667, 0.1667, 0.3814], ["C", 0.3333, 0.5, 0.3814], ["C", 0.5, 0.8333, 0.3814], ["C", 0.5, 0.3333, 0.3814], ["C", 0.6667, 0.6667, 0.3814], ["C", 0.8333, 0.0, 0.3814], ["C", 0.6667, 0.1667, 0.3814], ["C", 0.8333, 0.5, 0.3814], ["C", 0.0, 0.8333, 0.3814], ["C", 0.0, 0.3333, 0.3814], ["H", 0.1667, 0.6667, 0.357], ["H", 0.3333, 0.0, 0.357], ["H", 0.1667, 0.1667, 0.357], ["H", 0.3333, 0.5, 0.357], ["H", 0.5, 0.8333, 0.357], ["H", 0.5, 0.3333, 0.357], ["H", 0.6667, 0.6667, 0.357], ["H", 0.8333, 0.0, 0.357], ["H", 0.6667, 0.1667, 0.357], ["H", 0.8333, 0.5, 0.357], ["H", 0.0, 0.8333, 0.357], ["H", 0.0, 0.3333, 0.357], ["Si", 0.0011, 0.5019, 0.0015], ["Si", 0.1651, 0.8321, 0.0015], ["Si", 0.9958, 0.0036, 0.9988], ["Si", 0.1692, 0.3347, 0.0001], ["Si", 0.3307, 0.6701, 0.0004], ["Si", 0.323, 0.1591, 0.0002], ["Si", 0.4991, 0.5046, 0.9983], ["Si", 0.6604, 0.8316, 0.9993], ["Si", 0.4955, 0.0051, 0.0004], ["Si", 0.6707, 0.334, 0.0012], ["Si", 0.8304, 0.6698, 0.999], ["Si", 0.8305, 0.1628, 0.9991], ["C", 0.1644, 0.6662, 0.0156], ["C", 0.3295, 0.9992, 0.0158], ["C", 0.163, 0.1667, 0.015], ["C", 0.3326, 0.5029, 0.0142], ["C", 0.4968, 0.8372, 0.014], ["C", 0.4975, 0.3319, 0.0114], ["C", 0.6646, 0.6672, 0.0144], ["C", 0.829, 0.9973, 0.014], ["C", 0.6662, 0.1662, 0.0148], ["C", 0.8337, 0.503, 0.0143], ["C", 0.9988, 0.8365, 0.0131], ["C", 0.9989, 0.3326, 0.0133], ["Si", 0.1665, 0.6664, 0.0581], ["Si", 0.3326, 0.9998, 0.058], ["Si", 0.1657, 0.1662, 0.0576], ["Si", 0.3334, 0.5007, 0.0572], ["Si", 0.4995, 0.8342, 0.0572], ["Si", 0.4992, 0.3331, 0.0565], ["Si", 0.6663, 0.6668, 0.0571], ["Si", 0.8325, 0.999, 0.0571], ["Si", 0.6666, 0.1658, 0.0576], ["Si", 0.8333, 0.5007, 0.0574], ["Si", 0.9996, 0.8344, 0.0569], ["Si", 0.9998, 0.3328, 0.057], ["C", 0.1667, 0.5, 0.0718], ["C", 0.3333, 0.8333, 0.0718], ["C", 0.1667, 1.0, 0.0718], ["C", 0.3333, 0.3333, 0.0718], ["C", 0.5, 0.6667, 0.0718], ["C", 0.5, 0.1667, 0.0718], ["C", 0.6667, 0.5, 0.0718], ["C", 0.8333, 0.8333, 0.0718], ["C", 0.6667, 1.0, 0.0718], ["C", 0.8333, 0.3333, 0.0718], ["C", 0.0, 0.6667, 0.0718], ["C", 0.0, 0.1667, 0.0718], ["Si", 0.1667, 0.5, 0.115], ["Si", 0.3333, 0.8333, 0.115], ["Si", 0.1667, 1.0, 0.115], ["Si", 0.3333, 0.3333, 0.115], ["Si", 0.5, 0.6667, 0.115], ["Si", 0.5, 0.1667, 0.115], ["Si", 0.6667, 0.5, 0.115], ["Si", 0.8333, 0.8333, 0.115], ["Si", 0.6667, 1.0, 0.115], ["Si", 0.8333, 0.3333, 0.115], ["Si", 0.0, 0.6667, 0.115], ["Si", 0.0, 0.1667, 0.115], ["C", 0.1667, 0.6667, 0.1294], ["C", 0.3333, 0.0, 0.1294], ["C", 0.1667, 0.1667, 0.1294], ["C", 0.3333, 0.5, 0.1294], ["C", 0.5, 0.8333, 0.1294], ["C", 0.5, 0.3333, 0.1294], ["C", 0.6667, 0.6667, 0.1294], ["C", 0.8333, 0.0, 0.1294], ["C", 0.6667, 0.1667, 0.1294], ["C", 0.8333, 0.5, 0.1294], ["C", 0.0, 0.8333, 0.1294], ["C", 0.0, 0.3333, 0.1294], ["Si", 0.1667, 0.6667, 0.1725], ["Si", 0.3333, 0.0, 0.1725], ["Si", 0.1667, 0.1667, 0.1725], ["Si", 0.3333, 0.5, 0.1725], ["Si", 0.5, 0.8333, 0.1725], ["Si", 0.5, 0.3333, 0.1725], ["Si", 0.6667, 0.6667, 0.1725], ["Si", 0.8333, 0.0, 0.1725], ["Si", 0.6667, 0.1667, 0.1725], ["Si", 0.8333, 0.5, 0.1725], ["Si", 0.0, 0.8333, 0.1725], ["Si", 0.0, 0.3333, 0.1725], ["C", 1.0, 0.5, 0.1868], ["C", 0.1667, 0.8333, 0.1868], ["C", 0.0, 0.0, 0.1868], ["C", 0.1667, 0.3333, 0.1868], ["C", 0.3333, 0.6667, 0.1868], ["C", 0.3333, 0.1667, 0.1868], ["C", 0.5, 0.5, 0.1868], ["C", 0.6667, 0.8333, 0.1868], ["C", 0.5, 1.0, 0.1868], ["C", 0.6667, 0.3333, 0.1868], ["C", 0.8333, 0.6667, 0.1868], ["C", 0.8333, 0.1667, 0.1868], ["Si", 1.0, 0.5, 0.23], ["Si", 0.1667, 0.8333, 0.23], ["Si", 0.0, 0.0, 0.23], ["Si", 0.1667, 0.3333, 0.23], ["Si", 0.3333, 0.6667, 0.23], ["Si", 0.3333, 0.1667, 0.23], ["Si", 0.5, 0.5, 0.23], ["Si", 0.6667, 0.8333, 0.23], ["Si", 0.5, 1.0, 0.23], ["Si", 0.6667, 0.3333, 0.23], ["Si", 0.8333, 0.6667, 0.23], ["Si", 0.8333, 0.1667, 0.23], ["C", 0.1667, 0.6667, 0.2444], ["C", 0.3333, 0.0, 0.2444], ["C", 0.1667, 0.1667, 0.2444], ["C", 0.3333, 0.5, 0.2444], ["C", 0.5, 0.8333, 0.2444], ["C", 0.5, 0.3333, 0.2444], ["C", 0.6667, 0.6667, 0.2444], ["C", 0.8333, 0.0, 0.2444], ["C", 0.6667, 0.1667, 0.2444], ["C", 0.8333, 0.5, 0.2444], ["C", 0.0, 0.8333, 0.2444], ["C", 0.0, 0.3333, 0.2444], ["H", 0.1667, 0.6667, 0.2689], ["H", 0.3333, 0.0, 0.2689], ["H", 0.1667, 0.1667, 0.2689], ["H", 0.3333, 0.5, 0.2689], ["H", 0.5, 0.8333, 0.2689], ["H", 0.5, 0.3333, 0.2689], ["H", 0.6667, 0.6667, 0.2689], ["H", 0.8333, 0.0, 0.2689], ["H", 0.6667, 0.1667, 0.2689], ["H", 0.8333, 0.5, 0.2689], ["H", 0.0, 0.8333, 0.2689], ["H", 0.0, 0.3333, 0.2689], ["O", 0.5551, 0.2142, 0.9145], ["Be", 0.2403, 0.8147, 0.8972], ["O", 0.6864, 0.7194, 0.7779], ["Be", 0.5019, 0.0555, 0.7006], ["O", 0.3059, 0.7188, 0.7595], ["Al", 0.387, 0.6454, 0.8863], ["O", 0.4822, 0.7696, 0.8095], ["Be", 0.8472, 0.2719, 0.7763], ["O", 0.5585, 0.7485, 0.9061], ["Be", 0.2994, 0.981, 0.9495], ["O", 0.7796, 0.4668, 0.8102], ["Al", 0.3386, 0.3847, 0.8381], ["Be", 0.2108, 0.1713, 0.8844], ["O", 0.7139, 0.321, 0.6613], ["Be", 0.1451, 0.6691, 0.6767], ["Be", 0.4328, 0.0827, 0.8992], ["Al", 0.9734, 0.6376, 0.889], ["O", 0.0115, 0.5468, 0.7714], ["O", 0.9953, 0.0313, 0.9609], ["Be", 0.6781, 0.8987, 0.8942], ["O", 0.1219, 0.6734, 0.9134], ["O", 0.2815, 0.1181, 0.9633], ["Be", 0.2485, 0.3951, 0.7317], ["O", 0.1891, 0.9989, 0.7093], ["Be", 0.9143, 0.5819, 0.7927], ["Be", 0.6178, 0.8934, 0.8292], ["O", 0.2137, 0.7521, 0.8105], ["Be", 0.0158, 0.8859, 0.8814], ["Al", 0.4689, 0.3434, 0.6915], ["O", 0.9511, 0.7423, 0.8013], ["O", 0.3252, 0.5287, 0.9174], ["O", 0.622, 0.9311, 0.8626], ["Be", 0.3764, 0.5986, 0.8169], ["O", 0.6499, 0.6731, 0.7145], ["O", 0.1504, 0.3053, 0.7579], ["Be", 0.1231, 0.1015, 0.8058], ["O", 0.6412, 0.8234, 0.9625], ["O", 0.8215, 0.1318, 0.6618], ["O", 0.3503, 0.7879, 0.8792], ["O", 0.0141, 0.517, 0.9631], ["Be", 0.4761, 0.9273, 0.8669], ["O", 0.5095, 0.239, 0.8106], ["Be", 0.6625, 0.656, 0.6799], ["O", 0.3793, 0.9382, 0.7206], ["O", 0.6993, 0.821, 0.6621], ["O", 0.8076, 0.9628, 0.7162], ["O", 0.1832, 0.8259, 0.6634], ["Be", 0.6267, 0.8326, 0.7834], ["Be", 0.1453, 0.3611, 0.7909], ["Al", 0.8269, 0.4928, 0.683], ["Be", 0.6756, 0.8133, 0.7296], ["Be", 0.9521, 0.1029, 0.8853], ["Be", 0.6489, 0.3528, 0.7903], ["O", 0.7291, 0.9636, 0.805], ["Al", 0.3756, 0.0846, 0.7913], ["O", 0.1326, 0.6936, 0.7121], ["Be", 0.3653, 0.8131, 0.7956], ["O", 0.1857, 0.8256, 0.9644], ["Al", 0.4841, 0.6682, 0.9433], ["O", 0.4364, 0.9679, 0.7813], ["O", 0.6772, 0.1337, 0.711], ["Be", 0.1605, 0.1581, 0.9491], ["O", 0.6597, 0.4459, 0.7062], ["O", 0.2079, 0.0181, 0.8119], ["O", 0.6664, 0.3574, 0.8641], ["O", 0.5169, 0.5015, 0.6641], ["Be", 0.6982, 0.1615, 0.6751], ["Be", 0.2147, 0.8643, 0.7063], ["O", 0.4548, 0.0599, 0.8645], ["O", 0.3254, 0.6782, 0.9626], ["O", 0.6965, 0.3237, 0.9637], ["Be", 0.2228, 0.6379, 0.731], ["O", 0.8752, 0.4372, 0.7168], ["O", 0.8274, 0.0115, 0.9084], ["O", 0.8278, 0.1523, 0.962], ["Al", 0.8584, 0.4086, 0.9405], ["O", 0.2049, 0.2285, 0.9156], ["Be", 0.1691, 0.6187, 0.7867], ["O", 0.8069, 0.6376, 0.6637], ["Be", 0.6875, 0.5651, 0.7337], ["O", 0.9414, 0.4923, 0.8625], ["Be", 0.6993, 0.3402, 0.8984], ["O", 0.0854, 0.8046, 0.8631], ["Be", 0.8434, 0.734, 0.776], ["Be", 0.432, 0.8804, 0.7502], ["Al", 0.8428, 0.9865, 0.6786], ["Al", 0.1133, 0.8287, 0.823], ["Be", 0.8576, 0.0419, 0.9439], ["Be", 0.2543, 0.3789, 0.9309], ["Be", 0.7991, 0.4425, 0.8437], ["O", 0.83, 0.6732, 0.9626], ["Be", 0.7342, 0.0439, 0.7344], ["Be", 0.3382, 0.0804, 0.7277], ["O", 0.0142, 0.0153, 0.6636], ["O", 0.176, 0.3504, 0.6639], ["Be", 0.1624, 0.6738, 0.9483], ["O", 0.2209, 0.5169, 0.8006], ["O", 0.9975, 0.5351, 0.6618], ["O", 0.9785, 0.2452, 0.867], ["O", 0.8478, 0.639, 0.7482], ["Be", 0.0117, 0.1586, 0.7581], ["O", 0.1826, 0.3184, 0.9632], ["O", 0.8338, 0.3048, 0.9079], ["Be", 0.2358, 0.4934, 0.6814], ["O", 0.3474, 0.1591, 0.7585], ["Be", 0.0209, 0.264, 0.8338], ["O", 0.3227, 0.187, 0.6639], ["O", 0.2839, 0.6394, 0.6633], ["O", 0.8579, 0.1519, 0.7565], ["O", 0.3505, 0.5423, 0.8534], ["Be", 0.5782, 0.1818, 0.947], ["Be", 0.9486, 0.5693, 0.7407], ["O", 0.9951, 0.0531, 0.784], ["O", 0.9387, 0.2623, 0.8048], ["Be", 0.1738, 0.0671, 0.6811], ["Be", 0.5728, 0.5557, 0.7853], ["O", 0.8102, 0.5135, 0.9157], ["O", 0.5322, 0.036, 0.6641], ["O", 0.7108, 0.2842, 0.7665], ["O", 0.576, 0.4416, 0.7628], ["O", 0.4942, 0.524, 0.9618], ["O", 0.4792, 0.0356, 0.9633], ["O", 0.5968, 0.8846, 0.7483], ["O", 0.1649, 0.2615, 0.8202], ["O", 0.3532, 0.2598, 0.8622], ["Be", 0.8298, 0.6623, 0.9289], ["Al", 0.6882, 0.3007, 0.7273], ["Be", 0.9261, 0.3491, 0.8792], ["Be", 0.8669, 0.0851, 0.7928], ["O", 0.4522, 0.4944, 0.8084], ["Be", 0.4226, 0.3214, 0.7511], ["O", 0.3662, 0.3594, 0.7211], ["O", 0.2965, 0.9655, 0.9137], ["O", 0.2326, 0.5121, 0.7154], ["Al", 0.4981, 0.2298, 0.8504], ["O", 0.0567, 0.044, 0.8744], ["O", 0.4864, 0.1958, 0.7091], ["O", 0.9085, 0.763, 0.9017]]}, "definitions": "The barrier for holes is the channel's valence edge less the insulator's, and that for electrons is the insulator's conduction edge less the channel's. By our own rule, the glass's valence edge passes over one filled level for every 20 anions, which in oxides usually puts it 0.2 to 0.7 eV under the highest, and with nitrogen can put it further. Its conduction edge passes over up to as many empty levels that are spread over fewer than ten atoms.", "run_times": ["r²SCAN and HSE06 on the channel's crystal (8 atoms): 8 s on 16 vCPUs (Intel Xeon).", "melt, quench and vibrations of the glass with PET-MAD, 6 runs (147 atoms): 2,526 to 6,368 s each on 4 vCPUs (AMD EPYC).", "r²SCAN relaxation of the glass in the DFT code, 6 runs (147 atoms): 114 to 233 s each on 16 vCPUs (AMD EPYC).", "levels of the glass in the DFT code, once with HSE06 and twice with dielectric-dependent PBE0, 6 runs (147 atoms): 139 to 283 s each on 16 vCPUs (AMD EPYC, Intel Xeon).", "melt and quench of the insulator on the channel with PET-MAD, 10 runs (306 atoms): 818 to 2,389 s each on 16 vCPUs (AMD EPYC, Intel Xeon).", "r²SCAN relaxation of the stack in the DFT code, 10 runs (402 atoms): 170 to 422 s each on 16 vCPUs (AMD EPYC, Intel Xeon)."]}